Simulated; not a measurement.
{"formula": "Fe3P", "space_group": "I-4", "property": "magnetic ground state among collinear orders", "method": {"name": "r²SCAN", "program": "dft", "known_error": "On metals of V to Ni other than oxides and halides in our tests, it told rightly whether a magnet has a net moment or is an antiferromagnet in 82 of 96, made strong magnets' net moments 14% too large on average, and gave moments to 13 of 22 that have no magnetic order. Its competing phases and elements may have used any of our builds. Put on one zero, their energies agreed within 0.13 meV per atom in nine of ten, but about one magnetic run in fifty ended in another state."}, "notes": ["The moments are spins alone, and a site's is that within a sphere whose radius is about 0.4 of its atom's shortest bond.", "A label such as Fe1 counts that element's sites, in the structure's order.", "Moments that are too large can reverse the polarisation's sign, as they do in iron.", "In our tests r²SCAN made most magnetic metals' net moments too large, a few by over half. A weak moment can be several times too large, and even a large one may not be real."], "caution": "Some of these results are doubtful; see the notes after them.", "structure": {"cell": {"a": 9.115, "c": 4.377}, "sites": [["Fe", "8g", 0.0121, 0.1422, 0.2465], ["Fe", "8g", 0.0855, 0.5991, 0.0123], ["Fe", "8g", 0.1859, 0.7121, 0.4904], ["P", "8g", 0.0252, 0.2086, 0.7445]], "relaxed_in": "r²SCAN", "starting_structure": "a calculated one from the Materials Project"}, "values": {"magnetic_order": "ferromagnetic", "kind_of_order_is_decided_in_this_method": true, "net_moment_μB_per_formula_unit": 6.96, "magnetisation_T": 1.79, "site_moments_μB": {"Fe1": 1.99, "Fe2": 2.66, "Fe3": 2.61, "P": -0.08}, "spin_polarisation_at_fermi_level_percent": -36, "list_of_orders": [{"order": "parallel spins", "energy_meV_per_magnetic_atom": 0}, {"order": "spins opposed in none of the Fe1–Fe3 pairs at 2.48 Å, none of the Fe2–Fe3 pairs at 2.51 Å, all of the Fe3–Fe3 pairs at 2.58 Å and none of the Fe1–Fe3 pairs at 2.62 Å", "energy_meV_per_magnetic_atom": 94}, {"order": "spins opposed in all of the Fe1–Fe3 pairs at 2.48 Å, none of the Fe2–Fe3 pairs at 2.51 Å, none of the Fe3–Fe3 pairs at 2.58 Å and all of the Fe1–Fe3 pairs at 2.62 Å", "energy_meV_per_magnetic_atom": 131}]}, "measured": ["The measured magnetic order is ferromagnetic (quoted by Leitão et al., arXiv:1202.1173, 2012).", "The measured net moment is 5.52 μB per formula unit, extrapolated to 0 K, from the saturation magnetisation, on bulk and powder samples (Meyer and Cadeville, Journal of the Physical Society of Japan, 1962).", "A real order can be non-collinear, or repeat over a longer distance than any of the few arrangements that are calculated.", "A measured moment includes the orbital part, which a calculation without spin–orbit coupling leaves out.", "Measured: saturation magnetisation 1.19 T (tetragonal, 293 K).", "Measured: saturation moment per atom 1.38 μB.", "Measured: saturation moment per atom 1.381 μB (magnetization extrapolated to infinite field and 0 K)."], "ground_state": {"method": "r²SCAN", "program": "dft", "energy_above_hull_meV_per_atom": 0}, "notes_on_the_results": {"notes": ["By their coarse meshes of k-points, the list's energies can be several meV off.", "The polarisation is averaged over about 0.1 eV, and is negative since it favours the minority spin.", "This is the lowest state found from 24 collinear starts. The list's distances and energies, per Fe, are from rougher runs with fewer k-points, on the structure relaxed from parallel spins. With the two compared states relaxed and with the full k-points, the best other state lies 49 meV per Fe higher. The list leaves out further states, from +151 up.", "The best other state, which lay at +94 meV per Fe in the rougher runs, has relaxed into a structure that differs from the ground state's by a strain of up to 3.1% and shifts of up to 0.22 Å. A start with parallel spins that is relaxed from there reaches no clearly lower form."]}}